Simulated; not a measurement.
{"formula": "Ba4Sb2O", "space_group": "I4mm", "property": "electronic permittivity and Born charges", "method": {"name": "HSE06 perturbation theory, with the ions held, on the structure from r²SCAN+rVV10", "program": "dft", "known_error": "In our tests of HSE06 on 19 crystals without moments, the electronic permittivity was typically 2% from the measured one, and at worst 35% too low."}, "notes": ["The indices and the reflectance, at normal incidence, hold well below the gap and above the vibrations, and the polarisability is by Clausius and Mossotti's relation. A single permittivity is a mean over directions, and the single index and the reflectance follow from the mean electronic permittivity. The principal indices are listed lowest first, and the birefringence is their spread.", "Tensors have x along a and y in the plane of a and b, and a Born tensor is that of the atom at its site's listed position, with a row for each direction of the field. An element's sites are numbered in the structure's order.", "The structure's stability wasn't tested in HSE06.", "The values leave out spin–orbit coupling.", "The remaining notes are on the crystal's structure and ground state.", "Without spin–orbit coupling, a narrow gap in r²SCAN+rVV10 of a compound of Sb, Te, Hg or Tl can be too wide as well as too narrow.", "With spin–orbit coupling a gap in r²SCAN+rVV10 is usually too narrow, so it needn't be nearer the real one than the gap without."], "caution": "Some of these results are doubtful; see the notes after them.", "values": {"electronic_permittivity": 7.63, "refractive_index": 2.76, "principal_refractive_indices": [2.716, 2.785, 2.785], "birefringence": 0.069, "reflectance_below_the_gap": 0.219, "electronic_polarisability_Å3_per_formula_unit": 41.4, "electronic_permittivity_tensor": [[7.76, 0, 0], [0, 7.76, 0], [0, 0, 7.38]], "born_charges_e": [{"site": "Ba1", "mean": 2.59, "tensor": [[2.57, 0, 0], [0, 2.57, 0], [0, 0, 2.61]]}, {"site": "Ba2", "mean": 2.45, "tensor": [[2.49, 0, 0], [0, 2.49, 0], [0, 0, 2.38]]}, {"site": "Ba3", "mean": 2.55, "tensor": [[2.73, 0, 0], [0, 2.59, 0], [0, 0, 2.33]]}, {"site": "Sb1", "mean": -3.47, "tensor": [[-3.39, 0, 0], [0, -3.39, 0], [0, 0, -3.61]]}, {"site": "Sb2", "mean": -3.49, "tensor": [[-3.56, 0, 0], [0, -3.56, 0], [0, 0, -3.35]]}, {"site": "O", "mean": -3.18, "tensor": [[-3.42, 0, 0], [0, -3.42, 0], [0, 0, -2.69]]}]}, "structure": {"cell": {"a": 5.221, "c": 18.496}, "sites": [["Ba", "2a", 0, 0, 0], ["Ba", "2a", 0, 0, 0.3454], ["Ba", "4b", 0, 0.5, 0.1652], ["Sb", "2a", 0, 0, 0.5298], ["Sb", "2a", 0, 0, 0.8033], ["O", "2a", 0, 0, 0.1463]], "relaxed_in": "r²SCAN+rVV10", "starting_structure": "a guess, made by putting other elements into another crystal's structure, and relaxing or resizing it with learned potentials"}, "ground_state": {"method": "r²SCAN+rVV10", "program": "dft", "energy_above_hull_meV_per_atom": 0, "magnetic_order": "none"}, "notes_on_the_results": {"notes": ["Where the gap without exact exchange is narrow or closed, as it is here, HSE06's electronic permittivity can be far off."]}, "run_times": {"this_property": ["HSE06 single point (7 atoms, 36 k-points): 8 s on 16 vCPUs (AMD EPYC).", "HSE06 DFPT permittivity and Born charges with their ground state (7 atoms, 36 k-points, 864-point k-mesh for the field's response in a reduced basis, 2,048-point k-mesh for the sum of the electric susceptibility, 18-point k-mesh for the exact exchange in that response): 18 min on 32 vCPUs (Intel Xeon).", "Together these used 9.7 vCPU-hours."]}}